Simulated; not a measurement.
{"formula": "Sc5Co4Rh", "space_group": "P4/mmm", "property": "relaxed structure and formation energy", "method": {"name": "r²SCAN", "program": "dft", "known_error": "On magnetic metals in our tests, it missed measured formation enthalpies by 0.08 eV per atom and volumes by 2% on average. Its competing phases and elements may have used any of our builds. Put on one zero, their energies agreed within 0.13 meV per atom in nine of ten, but about one magnetic run in fifty ended in another state."}, "notes": ["A learned potential took the relaxation's first steps, and DFT finished it. No distortion of lower symmetry was looked for, except any that an order of spins or orbitals brings, so the crystal may be unstable against one.", "The hull is built from a list of measured and predicted phases of these elements, in the same method. Most of those were relaxed by a learned potential and then loosely by DFT, which in a few left the potential's cell as it was.", "In our tests the cohesive energies of 22 transition metals missed by 0.4 eV per atom on average, and a compound carries its elements' errors in proportion.", "The states at the Fermi level are averaged over about 0.1 eV.", "A label such as Sc1 counts that element's sites, in the structure's order.", "The formation energy is relative to hcp Sc (ferromagnetic in r²SCAN, unlike the real metal; the moments lower that metal by about 40 meV per Sc atom), ferromagnetic fcc Co (lower in r²SCAN than its usual form) and fcc Rh.", "Our list of phases has no other structure of this formula, so none was compared.", "r²SCAN puts the magnetic metals Cr, Fe and Co too low in energy beside many of their compounds, so one that has been made can seem unstable, most of all where that element is among its competing phases. In our tests, the formation energies of CoSb, Co₂P, Zr₂Co, HfCo₂, FeGe, FeSi and Cr₃Si lay about 0.1 to 0.2 eV per atom above measured ones, but those of Pt's alloys with Cr or Fe (CrPt₃, FePt, FePt₃ and Fe₃Pt) lay about as far below.", "r²SCAN can give a metal moments that are too large, or that the real one lacks, and can choose the wrong order."], "caution": "Some of these results are doubtful; see the notes after them.", "values": {"formation_energy_eV_per_atom": -0.452, "energy_above_hull_meV_per_atom": 1, "cohesive_energy_eV_per_atom": 4.9, "band_gap_eV": 0.0, "states_at_fermi_level_per_eV_per_atom": 0.28, "unenhanced_sommerfeld_coefficient_mJ_per_K2_per_mol_of_atoms": 0.66, "density_g_per_cm3": 5.96, "volume_Å3_per_atom": 15.69, "magnetic_order": "antiferromagnetic", "kind_of_order_is_decided_in_this_method": true, "net_moment_μB_per_formula_unit": 0.0, "dimensions_of_bonding": 3, "is_polar": false, "nearest_neighbours_Å": {"Sc–Co": 2.72, "Sc–Rh": 2.77}, "neighbours": {"Sc1": "8 Co at 2.72 Å and 6 Sc (2 at 3.09 and 4 at 3.17 Å)", "Sc2": "8 Co at 2.72 Å and 6 Sc (1 at 3.08, 1 at 3.09 and 4 at 3.17 Å)", "Sc3": "4 Co at 2.72 Å, 4 Rh at 2.77 Å and 6 Sc (1 at 3.08, 4 at 3.17 and 1 at 3.25 Å)", "Co1": "8 Sc at 2.72 Å and 6 Co (2 at 3.09 and 4 at 3.17 Å)", "Co2": "8 Sc at 2.72 Å, 5 Co (1 at 3.09 and 4 at 3.17 Å) and 1 Rh at 3.16 Å", "Rh": "8 Sc at 2.77 Å, 2 Co at 3.16 Å and 4 Rh at 3.17 Å"}, "lowest_mixture_of_other_formulas": [{"formula": "ScCo", "space_group": "Pm-3m", "share_of_atoms": 0.6, "formation_energy_eV_per_atom": -0.295, "structure_is_from": "the Materials Project"}, {"formula": "Sc2CoRh", "space_group": "P4/mmm", "share_of_atoms": 0.4, "formation_energy_eV_per_atom": -0.689, "structure_is_from": "Alexandria"}], "energy_above_that_mixture_meV_per_atom": 1}, "structure": {"cell": {"a": 3.173, "c": 15.578}, "sites": [["Sc", "1a", 0, 0, 0], ["Sc", "2g", 0, 0, 0.1981], ["Sc", "2g", 0, 0, 0.3958], ["Co", "2h", 0.5, 0.5, 0.099], ["Co", "2h", 0.5, 0.5, 0.2972], ["Rh", "1d", 0.5, 0.5, 0.5]], "relaxed_in": "r²SCAN", "before_relaxation": {"source": "a calculated one from the Alexandria database", "space_group": "P4/mmm", "cell": {"a": 3.145, "c": 15.72}, "sites": [["Sc", "1a", 0, 0, 0], ["Sc", "2g", 0, 0, 0.1971], ["Sc", "2g", 0, 0, 0.3936], ["Co", "2h", 0.5, 0.5, 0.0987], ["Co", "2h", 0.5, 0.5, 0.2967], ["Rh", "1d", 0.5, 0.5, 0.5]]}}, "notes_on_the_results": {"notes": ["The relaxed crystal is itself among the listed phases, one from Alexandria.", "Against the structure on which the magnetic orders were first compared, the lowest one's relaxation strains the crystal by up to 1.6%.", "Its electrons could fill whole bands, but these overlap the next by at least 0.73 eV."]}, "run_times": {"relaxation_and_ground_state": ["The learned potential PET-OMat, first guess at the structure, which DFT may not use (10 atoms): 11 s on 4 vCPUs (AMD EPYC).", "r²SCAN single point, 2 runs (10 atoms, spin-polarised): 17 s (50 k-points) and 57 s (324 k-points, light settings) on 4 vCPUs (AMD EPYC).", "r²SCAN single point, 4 runs (20 atoms, spin-polarised, light settings): from 43 s (196 k-points) to 2.8 min (200 k-points) on 16 vCPUs (AMD EPYC), summing to 7.5 min.", "r²SCAN relaxation, 11 runs (spin-polarised): from 16 s (10 atoms, 288 k-points, 5 steps) to 63 s (20 atoms, 288 k-points, 4 steps) on 16 vCPUs (AMD EPYC), summing to 5.2 min.", "r²SCAN single point, 10 runs (10 atoms, light settings): from 16 s (324 k-points) to 36 s (324 k-points, spin-polarised) on 4 vCPUs (AMD EPYC), summing to 4.8 min.", "r²SCAN single point, 21 runs (spin-polarised): from 12 s (10 atoms, 576 k-points) to 93 s (40 atoms, 128 k-points, light settings) on 16 vCPUs (AMD EPYC), summing to 8.8 min.", "r²SCAN single point with band energies, 4 runs (10 atoms, 576 k-points, spin-polarised): from 18 s (bands at 26 k-points) to 50 s (bands at 472 k-points) on 16 vCPUs (AMD EPYC), summing to 2.1 min.", "Together these used 6.7 vCPU-hours."]}}